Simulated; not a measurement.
{"formula": "Cs2KInAs2", "space_group": "Ibam", "property": "relaxed structure and formation energy", "method": {"name": "r²SCAN+rVV10", "program": "dft"}, "notes": ["A learned potential took the relaxation's first steps, and DFT finished it. No distortion of lower symmetry was looked for, except any that an order of spins or orbitals brings, so the crystal may be unstable against one.", "The hull is built from a list of measured and predicted phases of these elements, in the same method. Most of those were relaxed by a learned potential and then loosely by DFT, which in a few left the potential's cell as it was.", "The formation energy is relative to bcc Cs, bcc K, fcc In and grey As.", "Our list of phases has no other structure of this formula, so none was compared.", "The gap in r²SCAN+rVV10 is typically 20 to 30% too narrow, by our tests."], "structure": {"cell": {"a": 7.565, "b": 16.085, "c": 7.07}, "sites": [["Cs", "8j", 0.2511, 0.3241, 0], ["K", "4a", 0, 0, 0.25], ["In", "4b", 0.5, 0, 0.25], ["As", "8j", 0.193, 0.5928, 0]], "relaxed_in": "r²SCAN+rVV10", "before_relaxation": {"source": "a calculated one from the Open Quantum Materials Database", "space_group": "Ibam", "cell": {"a": 7.817, "b": 16.418, "c": 7.214}, "sites": [["Cs", "8j", 0.2315, 0.3236, 0], ["K", "4a", 0, 0, 0.25], ["In", "4b", 0.5, 0, 0.25], ["As", "8j", 0.1931, 0.5905, 0]]}}, "values": {"formation_energy_eV_per_atom": -0.659, "energy_above_hull_meV_per_atom": 0, "cohesive_energy_eV_per_atom": 2.53, "band_gap_eV": 1.13, "gap_is_direct": false, "least_direct_gap_eV": 1.2, "density_g_per_cm3": 4.4, "volume_Å3_per_atom": 35.85, "magnetic_order": "none", "dimensions_of_bonding": 3, "is_polar": false, "nearest_neighbours_Å": {"In–As": 2.74, "K–As": 3.28, "Cs–As": 3.62}, "neighbours": {"Cs": "6 As (4 at 3.62 to 3.80 and 2 at 4.34 to 4.41 Å), 2 K at 3.83 Å, 2 In at 3.84 Å and 2 Cs at 4.26 Å", "K": "4 As at 3.28 Å [KAs₄, with angles of 90, 115 and 126°]", "In": "4 As at 2.74 Å [InAs₄ tetrahedron, angles 99 to 115°]", "As": "2 In at 2.74 Å (81° apart), 2 K at 3.28 Å and 6 Cs (4 at 3.62 to 3.80 and 2 at 4.34 to 4.41 Å)"}, "shortest_distances_of_other_pairs_Å": {"K–K": 3.54, "In–In": 3.54, "K–In": 3.78}, "lowest_mixture_of_other_formulas": [{"formula": "Cs5In3As4", "space_group": "P2_1/c", "share_of_atoms": 0.346, "formation_energy_eV_per_atom": -0.643, "structure_is_from": "the Materials Project"}, {"formula": "K3InAs2", "space_group": "Ibam", "share_of_atoms": 0.333, "formation_energy_eV_per_atom": -0.604, "structure_is_by_analogy": true}, {"formula": "Cs6InAs3", "space_group": "P2_1/m", "share_of_atoms": 0.247, "formation_energy_eV_per_atom": -0.614, "structure_is_from": "the Materials Project"}, {"formula": "Cs5As4", "space_group": "C2/m", "share_of_atoms": 0.074, "formation_energy_eV_per_atom": -0.624, "structure_is_by_analogy": true}], "energy_above_that_mixture_meV_per_atom": -38}, "notes_on_the_results": {"notes": ["Through its 4 As, In shares edges with 2 In. That count leaves out Cs and K.", "No moments survive from a start with parallel spins.", "The band gap is indirect, from a point near k = (0, 0.58, 0) to Γ. At their nearest, the two edges' k-points lie 0.23 Å⁻¹ apart. The least direct gap lies at Γ. Here k is in the reciprocal axes of the conventional cell."], "on_the_method": {"known_error": "On compounds with a large volume per atom in our tests, it missed measured formation enthalpies by 0.06 eV per atom and volumes by 1.7% on average. Its competing phases and elements may have used any of our builds. Put on one zero, their energies agreed within 0.13 meV per atom in nine of ten, but about one magnetic run in fifty ended in another state."}}, "run_times": {"relaxation_and_ground_state": ["The learned potential PET-MAD, first guess at the structure, which DFT may not use (12 atoms): 16 s on 4 vCPUs (AMD EPYC).", "r²SCAN+rVV10 single point (12 atoms, 24 k-points, spin-polarised): 29 s on 4 vCPUs (Intel Xeon).", "r²SCAN+rVV10 relaxation, 2 runs (12 atoms): 13 s (96 k-points, 2 steps) and 14 s (24 k-points, 7 steps) on 16 vCPUs (Intel Xeon).", "r²SCAN+rVV10 single point with band energies (12 atoms, 24 k-points, bands at 30 k-points): 8 s on 16 vCPUs (Intel Xeon).", "r²SCAN+rVV10 single point with band energies (12 atoms, 24 k-points, bands at 20 k-points): 13 s on 4 vCPUs (AMD EPYC).", "Together these used 13 vCPU-minutes."]}}